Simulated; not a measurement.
{"formula": "C13H16N2O9", "space_group": "P2_1", "property": "electric field gradients and quadrupole couplings", "method": {"name": "r²SCAN+rVV10", "program": "dft", "known_error": "In our tests on 74 crystals, 83 quadrupole couplings of various elements lay typically 10% from the measured ones, and within 25% four times in five, though small ones can be far off."}, "notes": ["The gradients are for atoms at rest. Vzz is the tensor's principal value of largest size. A coupling is the size of eQVzz/h, for the isotope's tabulated quadrupole moment Q (Stone, IAEA, INDC(NDS)-0833, 2021). A site's number counts its element's sites in the structure's order.", "Our tests had no ²H, and no ¹⁴N in a molecule. Where water or a CH₃, NH₃ or NH₄ group turns, a measured coupling is an average, and can be far smaller.", "The remaining notes are on the crystal's structure and ground state.", "In a crystal of molecules, the gap in r²SCAN+rVV10 was typically 35 to 45% narrower than by G₀W₀ in our tests."], "caution": "Some of these results are doubtful; see the notes after them.", "values": {"sites": {"C1": {"Vzz_1e21_V_per_m2": 2.07, "asymmetry": 0.92}, "C2": {"Vzz_1e21_V_per_m2": 3.15, "asymmetry": 0.64}, "C3": {"Vzz_1e21_V_per_m2": -3.38, "asymmetry": 0.77}, "C4": {"Vzz_1e21_V_per_m2": 4.05, "asymmetry": 0.43}, "C5": {"Vzz_1e21_V_per_m2": 4.27, "asymmetry": 0.44}, "C6": {"Vzz_1e21_V_per_m2": -3.69, "asymmetry": 0.8}, "C7": {"Vzz_1e21_V_per_m2": 3.85, "asymmetry": 0.47}, "C8": {"Vzz_1e21_V_per_m2": -0.57, "asymmetry": 0.85}, "C9": {"Vzz_1e21_V_per_m2": 3.1, "asymmetry": 0.88}, "C10": {"Vzz_1e21_V_per_m2": -3.89, "asymmetry": 0.89}, "C11": {"Vzz_1e21_V_per_m2": 1.16, "asymmetry": 0.35}, "C12": {"Vzz_1e21_V_per_m2": -4.04, "asymmetry": 0.84}, "C13": {"Vzz_1e21_V_per_m2": 1.19, "asymmetry": 0.39}, "H1": {"Vzz_1e21_V_per_m2": 2.7, "asymmetry": 0.07, "isotope": "2H", "quadrupole_coupling_size_MHz": 0.187, "highest_NQR_line_MHz": 0.144}, "H2": {"Vzz_1e21_V_per_m2": 2.82, "asymmetry": 0.19, "isotope": "2H", "quadrupole_coupling_size_MHz": 0.195, "highest_NQR_line_MHz": 0.156}, "H3": {"Vzz_1e21_V_per_m2": 2.55, "asymmetry": 0.03, "isotope": "2H", "quadrupole_coupling_size_MHz": 0.177, "highest_NQR_line_MHz": 0.134}, "H4": {"Vzz_1e21_V_per_m2": 2.46, "asymmetry": 0.04, "isotope": "2H", "quadrupole_coupling_size_MHz": 0.17, "highest_NQR_line_MHz": 0.129}, "H5": {"Vzz_1e21_V_per_m2": 2.65, "asymmetry": 0.07, "isotope": "2H", "quadrupole_coupling_size_MHz": 0.183, "highest_NQR_line_MHz": 0.141}, "H6": {"Vzz_1e21_V_per_m2": 2.84, "asymmetry": 0.19, "isotope": "2H", "quadrupole_coupling_size_MHz": 0.196, "highest_NQR_line_MHz": 0.157}, "H7": {"Vzz_1e21_V_per_m2": 2.61, "asymmetry": 0.04, "isotope": "2H", "quadrupole_coupling_size_MHz": 0.181, "highest_NQR_line_MHz": 0.137}, "H8": {"Vzz_1e21_V_per_m2": 2.93, "asymmetry": 0.11, "isotope": "2H", "quadrupole_coupling_size_MHz": 0.202, "highest_NQR_line_MHz": 0.157}, "H9": {"Vzz_1e21_V_per_m2": 2.84, "asymmetry": 0.03, "isotope": "2H", "quadrupole_coupling_size_MHz": 0.196, "highest_NQR_line_MHz": 0.149}, "H10": {"Vzz_1e21_V_per_m2": 3.36, "asymmetry": 0.14, "isotope": "2H", "quadrupole_coupling_size_MHz": 0.232, "highest_NQR_line_MHz": 0.182}, "H11": {"Vzz_1e21_V_per_m2": 2.76, "asymmetry": 0.04, "isotope": "2H", "quadrupole_coupling_size_MHz": 0.191, "highest_NQR_line_MHz": 0.145}, "H12": {"Vzz_1e21_V_per_m2": 2.85, "asymmetry": 0.04, "isotope": "2H", "quadrupole_coupling_size_MHz": 0.197, "highest_NQR_line_MHz": 0.15}, "H13": {"Vzz_1e21_V_per_m2": 2.73, "asymmetry": 0.02, "isotope": "2H", "quadrupole_coupling_size_MHz": 0.189, "highest_NQR_line_MHz": 0.143}, "H14": {"Vzz_1e21_V_per_m2": 2.75, "asymmetry": 0.04, "isotope": "2H", "quadrupole_coupling_size_MHz": 0.19, "highest_NQR_line_MHz": 0.144}, "H15": {"Vzz_1e21_V_per_m2": 2.74, "asymmetry": 0.04, "isotope": "2H", "quadrupole_coupling_size_MHz": 0.189, "highest_NQR_line_MHz": 0.144}, "H16": {"Vzz_1e21_V_per_m2": 3.41, "asymmetry": 0.12, "isotope": "2H", "quadrupole_coupling_size_MHz": 0.235, "highest_NQR_line_MHz": 0.184}, "O1": {"Vzz_1e21_V_per_m2": 16.3, "asymmetry": 0.94, "isotope": "17O", "quadrupole_coupling_size_MHz": 10.1, "highest_NQR_line_MHz": 2.69}, "O2": {"Vzz_1e21_V_per_m2": -14.8, "asymmetry": 0.01, "isotope": "17O", "quadrupole_coupling_size_MHz": 9.18, "highest_NQR_line_MHz": 2.75}, "O3": {"Vzz_1e21_V_per_m2": -13.3, "asymmetry": 0.48, "isotope": "17O", "quadrupole_coupling_size_MHz": 8.25, "highest_NQR_line_MHz": 2.38}, "O4": {"Vzz_1e21_V_per_m2": -18.4, "asymmetry": 0.84, "isotope": "17O", "quadrupole_coupling_size_MHz": 11.4, "highest_NQR_line_MHz": 3.09}, "O5": {"Vzz_1e21_V_per_m2": 15.8, "asymmetry": 0.37, "isotope": "17O", "quadrupole_coupling_size_MHz": 9.79, "highest_NQR_line_MHz": 2.86}, "O6": {"Vzz_1e21_V_per_m2": -14.9, "asymmetry": 0.04, "isotope": "17O", "quadrupole_coupling_size_MHz": 9.21, "highest_NQR_line_MHz": 2.76}, "O7": {"Vzz_1e21_V_per_m2": 15.8, "asymmetry": 0.47, "isotope": "17O", "quadrupole_coupling_size_MHz": 9.78, "highest_NQR_line_MHz": 2.82}, "O8": {"Vzz_1e21_V_per_m2": -12.6, "asymmetry": 0.72, "isotope": "17O", "quadrupole_coupling_size_MHz": 7.83, "highest_NQR_line_MHz": 2.17}, "O9": {"Vzz_1e21_V_per_m2": -12.8, "asymmetry": 0.84, "isotope": "17O", "quadrupole_coupling_size_MHz": 7.94, "highest_NQR_line_MHz": 2.15}, "N1": {"Vzz_1e21_V_per_m2": -7.04, "asymmetry": 0.07, "Vzz_axis": "at 89° to its shortest bond (to C)", "isotope": "14N", "quadrupole_coupling_size_MHz": 3.48, "highest_NQR_line_MHz": 2.67}, "N2": {"Vzz_1e21_V_per_m2": -6.04, "asymmetry": 0.45, "Vzz_axis": "at 89° to the line to its nearest atom, an H", "isotope": "14N", "quadrupole_coupling_size_MHz": 2.98, "highest_NQR_line_MHz": 2.57}}}, "structure": {"cell": {"a": 9.38, "b": 7.801, "c": 9.771, "beta": 107.28}, "sites": [["C", "2a", 0.0287, 0, 0.1885], ["C", "2a", 0.0618, 0.0292, 0.7998], ["C", "2a", 0.0845, 0.2192, 0.8353], ["C", "2a", 0.1007, 0.4881, 0.2794], ["C", "2a", 0.1503, 0.5398, 0.4379], ["C", "2a", 0.1877, 0.752, 0.2745], ["C", "2a", 0.2042, 0.727, 0.4341], ["C", "2a", 0.2216, 0.286, 0.9016], ["C", "2a", 0.2399, 0.4663, 0.9253], ["C", "2a", 0.2436, 0.2839, 0.5597], ["C", "2a", 0.381, 0.1869, 0.6368], ["C", "2a", 0.3828, 0.7582, 0.6571], ["C", "2a", 0.455, 0.2672, 0.2659], ["H", "2a", 0.0629, 0.5291, 0.4893], ["H", "2a", 0.117, 0.6929, 0.8915], ["H", "2a", 0.131, 0.9959, 0.731], ["H", "2a", 0.1209, 0.353, 0.2638], ["H", "2a", 0.1352, 0.8152, 0.4731], ["H", "2a", 0.2132, 0.9362, 0.9719], ["H", "2a", 0.2693, 0.8375, 0.2519], ["H", "2a", 0.3188, 0.204, 0.9339], ["H", "2a", 0.3522, 0.0869, 0.7014], ["H", "2a", 0.3858, 0.7617, 0.023], ["H", "2a", 0.4276, 0.1279, 0.558], ["H", "2a", 0.3912, 0.3099, 0.3358], ["H", "2a", 0.4161, 0.1393, 0.226], ["H", "2a", 0.4366, 0.3535, 0.1747], ["H", "2a", 0.4659, 0.2713, 0.7039], ["H", "2a", 0.4766, 0.9336, 0.0358], ["O", "2a", 0.1035, 0.929, 0.9265], ["O", "2a", 0.1165, 0.234, 0.5374], ["O", "2a", 0.1387, 0.0907, 0.2334], ["O", "2a", 0.1959, 0.5891, 0.2188], ["O", "2a", 0.2768, 0.4379, 0.5143], ["O", "2a", 0.2823, 0.7579, 0.7114], ["O", "2a", 0.3568, 0.7498, 0.5132], ["O", "2a", 0.3619, 0.5386, 0.9815], ["O", "2a", 0.3902, 0.881, 0.0561], ["N", "2a", 0.0375, 0.8232, 0.2048], ["N", "2a", 0.1111, 0.5619, 0.8787]], "relaxed_in": "r²SCAN+rVV10", "starting_structure": "a measured one from the Crystallography Open Database"}, "ground_state": {"method": "r²SCAN+rVV10", "program": "dft", "energy_above_hull_meV_per_atom": 203, "magnetic_order": "none"}, "notes_on_the_results": {"notes": ["By Löwdin's projections, N1's p orbital along the axis of Vzz holds 1.52 electrons, and the two across it 1.20 each on average; N2's p orbital along the axis of Vzz holds 1.54 electrons, and the two across it 1.25 each on average. These counts move charge from anions to cations, so they compare only between sites with like neighbours, and to about 0.03 electron. In our tests such counts followed large changes of a gradient, but not always those of about 10%.", "Where the asymmetry is near 1, Vzz's sign and axis say little."]}, "run_times": {"this_property": ["r²SCAN+rVV10 single point with electric field gradients (80 atoms, 60 k-points): 62 s on 16 vCPUs (Intel Xeon).", "r²SCAN+rVV10 single point (80 atoms, 60 k-points): 2.4 min on 16 vCPUs (Intel Xeon).", "Together these used 55 vCPU-minutes."]}}